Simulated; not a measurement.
{"formula": "Li5OsO6", "space_group": "C2/m", "property": "orbital make-up of the electronic states", "method": {"name": "r²SCAN, with Löwdin's projections of the states", "program": "our DFT code", "known_error": "In our tests on 61 crystals, our DFT code and VASP agreed within 0.05 eV on a centre and 1 point on a share nine times in ten, but another choice of orbitals often changes a share by 10 to 60% of itself, and typically moves a centre by 0.1 eV, or by 0.3 for an early metal's d and 0.7 for a metal's p."}, "notes": ["Our DFT code projects the states on free atoms' orbitals, made orthogonal by Löwdin's method, and our own script averages over energy, so counts and shares are approximate.", "A shell's centre is the mean energy of the middle 80% of its filled states, over all its element's atoms, and its marks are the means around their 10% and 90% points. Its count includes its share of the bonds, so a formally empty shell has one too.", "What a shell has below the lowest energy that is counted, as in the 2s bands of N, O and F, is left out, so its count can be short.", "Energies are from the valence-band top, and states are counted down to −12 eV. A shell may have gaps between its marks, so its centre is a mean and needn't be a level. Weight in a distant band can pull a mark far out, and the centre too.", "The shares of the highest filled and the lowest empty state are means over any states that are degenerate with them. Those within 0.3 eV can differ, since a flatter band nearby can outweigh that state.", "The rest of the states lies in shells that aren't named, such as most elements' outer s, or in no orbital, as between the atoms. Most metals' empty p shells aren't projected on, so their neighbours' counts and shares take in part of that weight.", "These states are calculated without spin–orbit coupling, which would split Os 5d.", "The remaining notes are on the crystal's structure and ground state.", "The magnetic orders were compared without spin–orbit coupling, which is strong on Os, and can change which is lowest.", "r²SCAN can choose the wrong magnetic order, or give one to a crystal that really has none."], "caution": "The crystal's structure or ground state is in some doubt; see the notes after the results.", "values": {"filled_shells": {"Os 5d": {"electrons_per_atom": 4.8, "centre_eV": -6.48, "lower_mark_eV": -7.3, "upper_mark_eV": -2.3}, "O 2p": {"electrons_per_atom": 5.0, "centre_eV": -3.57, "lower_mark_eV": -6.7, "upper_mark_eV": -1.8}}, "shares_within_0.3_eV_of_the_valence_band_top_percent": {"O 2p": 51, "Os 5d": 44, "the rest": 5}, "shares_within_0.3_eV_of_the_conduction_band_bottom_percent": {"O 2p": 49, "Os 5d": 47, "the rest": 5}, "shares_of_the_highest_filled_state_percent": {"O 2p": 55, "Os 5d": 41, "the rest": 4}, "shares_of_the_lowest_empty_state_percent": {"Os 5d": 50, "O 2p": 44, "the rest": 5}}, "structure": {"cell": {"a": 5.012, "b": 8.714, "c": 4.972, "beta": 109.59}, "sites": [["Li", "2a", 0, 0, 0], ["Li", "4g", 0, 0.3164, 0], ["Li", "4h", 0, 0.1706, 0.5], ["Os", "2d", 0, 0.5, 0.5], ["O", "4i", 0.2734, 0, 0.7253], ["O", "8j", 0.2329, 0.3452, 0.7372]], "relaxed_in": "r²SCAN", "starting_structure": "a calculated one from the Materials Project"}, "ground_state": {"method": "r²SCAN", "program": "our DFT code", "energy_above_hull_meV_per_atom": 0, "magnetic_order": "antiferromagnetic"}, "notes_on_the_results": {"notes": ["The remaining notes are on the crystal's structure and ground state.", "Without a U, the gap in r²SCAN of a compound with moments on an open d shell can be several times too narrow."]}, "run_times": {"this_property": ["Our DFT code, r²SCAN single point with density of states (24 atoms, 147 k-points, 1,014-point k-mesh for the density of states, spin-polarised): 59 s on 16 vCPUs (AMD EPYC)."]}}